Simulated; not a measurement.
{"formula": "C11H9Cl2NO5", "space_group": "P-1", "property": "orbital make-up of the electronic states", "method": {"name": "r²SCAN+rVV10, with Löwdin's projections of the states", "program": "our DFT code", "known_error": "In our tests on 61 crystals, our DFT code and VASP agreed within 0.05 eV on a centre and 1 point on a share nine times in ten, but another choice of orbitals often changes a share by 10 to 60% of itself, and typically moves a centre by 0.1 eV, or by 0.3 for an early metal's d and 0.7 for a metal's p."}, "notes": ["Our DFT code projects the states on free atoms' orbitals, made orthogonal by Löwdin's method, and our own script averages over energy, so counts and shares are approximate.", "A shell's centre is the mean energy of the middle 80% of its filled states, over all its element's atoms, and its marks are the means around their 10% and 90% points. Its count includes its share of the bonds, so a formally empty shell has one too.", "Energies are from the valence-band top, and states are counted down to −12 eV. A shell may have gaps between its marks, so its centre is a mean and needn't be a level. Weight in a distant band can pull a mark far out, and the centre too.", "The shares of the highest filled and the lowest empty state are means over any states that are degenerate with them. Those within 0.3 eV can differ, since a flatter band nearby can outweigh that state.", "The rest of the states lies in shells that aren't named, such as most elements' outer s, or in no orbital, as between the atoms."], "caution": "Some of these results are doubtful; see the notes after them.", "values": {"filled_shells": {"C 2p": {"electrons_per_atom": 2.5, "centre_eV": -5.71, "lower_mark_eV": -9.8, "upper_mark_eV": -1.6}, "H 1s": {"electrons_per_atom": 0.5, "centre_eV": -6.98, "lower_mark_eV": -10.5, "upper_mark_eV": -4.2}, "O 2p": {"electrons_per_atom": 4.7, "centre_eV": -4.15, "lower_mark_eV": -8.2, "upper_mark_eV": -1.1}, "N 2p": {"electrons_per_atom": 3.2, "centre_eV": -7.01, "lower_mark_eV": -11.2, "upper_mark_eV": -3.2}, "Cl 3p": {"electrons_per_atom": 5.1, "centre_eV": -3.62, "lower_mark_eV": -6.7, "upper_mark_eV": -1.7}}, "shares_within_0.3_eV_of_the_valence_band_top_percent": {"C 2p": 52, "O 2p": 26, "Cl 3p": 21, "the rest": 2}, "shares_within_0.3_eV_of_the_conduction_band_bottom_percent": {"C 2p": 53, "O 2p": 42, "Cl 3p": 1, "the rest": 3}, "shares_of_the_highest_filled_state_percent": {"C 2p": 54, "O 2p": 24, "Cl 3p": 20, "the rest": 2}, "shares_of_the_lowest_empty_state_percent": {"C 2p": 55, "O 2p": 41, "Cl 3p": 1, "the rest": 2}}, "structure": {"cell": {"a": 6.638, "b": 9.375, "c": 9.602, "alpha": 90.39, "beta": 102.82, "gamma": 102.7}, "sites": [["C", "2i", 0.1997, 0.4422, 0.1845], ["C", "2i", 0.1984, 0.0516, 0.7717], ["C", "2i", 0.219, 0.942, 0.6829], ["C", "2i", 0.2154, 0.4384, 0.0265], ["C", "2i", 0.2276, 0.5828, 0.2555], ["C", "2i", 0.2602, 0.7091, 0.1854], ["C", "2i", 0.254, 0.2253, 0.5994], ["C", "2i", 0.2614, 0.977, 0.5503], ["C", "2i", 0.2697, 0.5719, 0.9646], ["C", "2i", 0.2793, 0.1199, 0.508], ["C", "2i", 0.3013, 0.709, 0.0371], ["H", "2i", 0.1707, 0.0355, 0.8781], ["H", "2i", 0.2018, 0.2662, 0.8013], ["H", "2i", 0.2025, 0.8318, 0.7185], ["H", "2i", 0.2375, 0.1644, 0.1508], ["H", "2i", 0.2623, 0.3382, 0.5737], ["H", "2i", 0.2784, 0.8928, 0.4789], ["H", "2i", 0.2868, 0.9238, 0.1862], ["H", "2i", 0.3107, 0.1499, 0.4049], ["H", "2i", 0.4275, 0.1227, 0.1008], ["O", "2i", 0.1641, 0.3254, 0.2415], ["O", "2i", 0.1817, 0.3145, 0.9662], ["O", "2i", 0.2698, 0.8353, 0.2475], ["O", "2i", 0.3107, 0.0855, 0.1469], ["O", "2i", 0.3624, 0.8308, 0.9914], ["N", "2i", 0.2157, 0.1884, 0.7275], ["Cl", "2i", 0.2076, 0.5896, 0.4316], ["Cl", "2i", 0.3112, 0.5702, 0.7926]], "relaxed_in": "r²SCAN+rVV10", "starting_structure": "a measured one from the Crystallography Open Database"}, "ground_state": {"method": "r²SCAN+rVV10", "program": "our DFT code", "energy_above_hull_meV_per_atom": 272, "magnetic_order": "none"}, "notes_on_the_results": {"notes": ["What a shell has below the lowest energy that is counted, as in the 2s bands of N, O and F, is left out, so its count can be short. That limit may run through a band here, so the marks and centres of H 1s and N 2p may depend on it.", "The remaining notes are on the crystal's structure and ground state.", "Its volume ends 7% smaller than in the measured structure from which it began. The calculation leaves out thermal and zero-point expansion.", "In our tests on crystals of molecules, so narrow a gap in r²SCAN+rVV10 was typically 25 to 40% narrower than HSE06's, which may itself be too narrow."]}, "run_times": {"this_property": ["Our DFT code, r²SCAN+rVV10 single point with density of states (56 atoms, 36 k-points, 324-point k-mesh for the density of states): 3.8 min on 16 vCPUs (Intel Xeon)."]}}